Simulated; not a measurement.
{"formula": "LaAu4Cd2", "space_group": "I4/mmm", "property": "Mössbauer parameters", "of": {"nucleus": "197Au"}, "method": {"name": "r²SCAN", "program": "dft", "known_error": "Those of linear gold(I) were 11 to 38% too small, and those of square-planar gold(III) up to 1.9 mm/s off, most of all where the measured one is near zero."}, "notes": ["Spin–orbit coupling is left out, which can move the gradients at and beside Au. In our tests it moved some heavy elements' by next to nothing, and Bi's in Bi₂Se₃ by over half.", "The line was fitted to shifts from −1.47 to +2.45 mm/s, so one outside that range may be further off."], "structure": {"cell": {"a": 7.217, "c": 5.592}, "sites": [["La", "2a", 0, 0, 0], ["Au", "8h", 0.3053, 0.3053, 0], ["Cd", "4d", 0, 0.5, 0.25]], "relaxed_in": "r²SCAN", "starting_structure": "a calculated one, made by putting other elements into a structure from the Materials Project or the Crystallography Open Database and relaxing it with the learned potential PET-OMat"}, "values": {"sites": {"Au": {"isomer_shift_mm_per_s": null, "quadrupole_splitting_mm_per_s": 1.08, "Vzz_1e21_V_per_m2": 10.2, "asymmetry": 0.03, "Vzz_axis": "at right angles to c (towards a neighbouring La)"}}}, "ground_state": {"method": "r²SCAN", "program": "dft", "energy_above_hull_meV_per_atom": 0, "magnetic_order": "none"}, "notes_on_the_results": {"notes": ["The parameters are for atoms at rest. Velocities are for the γ ray of 77.3 keV. The splitting has the sign of eQVzz, for the ground level's tabulated quadrupole moment Q of +547 mb (Stone, IAEA, INDC(NDS)-0833, 2021).", "At Au the isomer shift comes out as +3.32 mm/s.", "By Löwdin's projections in the DFT code, Au's d orbitals hold 9.73 electrons, and dxy + dx²−y² − (dxz + dyz)/2 − dz² is +0.03, with z along the axis of Vzz. These counts move charge from anions to cations, so they compare only between sites with like neighbours, and to about 0.03 electron. A positive imbalance makes Vzz more positive, but uneven p orbitals, which aren't counted, often outweigh it.", "The isomer shift is against a source in Pt, from the density at the nucleus by a straight line that is fitted to the measured shifts of 12 sites. It misses those by nearly a fifth of their range, so the shift isn't given as a value."]}, "run_times": {"this_property": ["r²SCAN single point with electric field gradients (7 atoms, 2,560 k-points): 4.1 min on 4 vCPUs (Intel Xeon).", "r²SCAN single point with electric field gradients on a coarser k-mesh as a check (7 atoms, 1,215 k-points): 54 s on 4 vCPUs (Intel Xeon).", "r²SCAN single point (7 atoms, 9×9×9 k-mesh): 21 s on 4 vCPUs (Intel Xeon).", "Together these used 21 vCPU-minutes."]}}